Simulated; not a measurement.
{"formula": "Sc3Co8Zn", "space_group": "R3m", "property": "magnetic ground state among collinear orders", "method": {"name": "r²SCAN", "program": "dft", "known_error": "On metals of V to Ni other than oxides and halides in our tests, it told rightly whether a magnet has a net moment or is an antiferromagnet in 82 of 96, made strong magnets' net moments 14% too large on average, and gave moments to 13 of 22 that have no magnetic order. Its competing phases and elements may have used any of our builds. Put on one zero, their energies agreed within 0.13 meV per atom in nine of ten, but about one magnetic run in fifty ended in another state."}, "notes": ["The moments are spins alone, and a site's is that within a sphere whose radius is about 0.4 of its atom's shortest bond.", "A label such as Sc1 counts that element's sites, in the structure's order.", "Moments that are too large can reverse the polarisation's sign, as they do in iron.", "In our tests r²SCAN made most magnetic metals' net moments too large, a few by over half. A weak moment can be several times too large, and even a large one may not be real."], "caution": "Some of these results are doubtful; see the notes after them.", "values": {"magnetic_order": "ferromagnetic", "kind_of_order_is_decided_in_this_method": true, "net_moment_μB_per_formula_unit": 10.39, "magnetisation_T": 0.76, "site_moments_μB": {"Sc1": -0.37, "Sc2": -0.42, "Sc3": -0.37, "Co1": 1.75, "Co2": 1.64, "Co3": 1.71, "Co4": 1.64, "Zn": -0.06}, "spin_polarisation_at_fermi_level_percent": -54, "list_of_orders": [{"order": "parallel spins", "energy_meV_per_magnetic_atom": 0}, {"order": "spins opposed in none of the Co1–Co4 pairs at 2.39 Å, none of the Co1–Co3 pairs at 2.42 Å, none of the Co2–Co4 pairs at 2.42 Å and all of the Co2–Co3 pairs at 2.44 Å", "energy_meV_per_magnetic_atom": 42}, {"order": "spins opposed in all of the Co1–Co4 pairs at 2.39 Å, none of the Co1–Co3 pairs at 2.42 Å, none of the Co2–Co4 pairs at 2.42 Å and none of the Co2–Co3 pairs at 2.44 Å", "energy_meV_per_magnetic_atom": 48}]}, "structure": {"cell": {"a": 4.841, "c": 23.645}, "sites": [["Sc", "3a", 0, 0, 0], ["Sc", "3a", 0, 0, 0.1287], ["Sc", "3a", 0, 0, 0.5094], ["Co", "3a", 0, 0, 0.3148], ["Co", "3a", 0, 0, 0.8162], ["Co", "9b", 0.1671, 0.8329, 0.3981], ["Co", "9b", 0.1642, 0.8358, 0.9004], ["Zn", "3a", 0, 0, 0.6308]], "relaxed_in": "r²SCAN", "starting_structure": "a calculated one from the Open Quantum Materials Database"}, "ground_state": {"method": "r²SCAN", "program": "dft", "energy_above_hull_meV_per_atom": 0}, "notes_on_the_results": {"notes": ["By their coarse meshes of k-points, the list's energies can be several meV off.", "The polarisation is averaged over about 0.1 eV, and is negative since it favours the minority spin.", "In a separate calculation of its elastic constants at 0 K, a strain lowered the structure's energy, so it came out mechanically unstable. These values are for it undistorted.", "The opposed moments on Sc are too small to count in the order's name, and over 0.5 μB they would make it ferrimagnetic.", "This is the lowest state found from 21 collinear starts. The list's distances and energies, per Co, are from rougher runs with fewer k-points, on the structure relaxed from parallel spins. With the two compared states relaxed and with the full k-points, the best other state of short period (spins opposed in none of the Co1–Co4 pairs at 2.39 Å, all of Co1–Co3 at 2.42 Å, none of Co2–Co4 at 2.42 Å and all of Co2–Co3 at 2.44 Å) lies 73 meV per Co higher. An order that turns over less often, as with two layers up and two down, or unevenly, as with one spin in four, lies closer to parallel spins, at +37 meV per Co with the full k-points, but isn't counted as the best other state. At least one more order whose period is longer than the shortest in its direction lies closer too, and isn't counted either. The list leaves out further states, from +52 up."]}}